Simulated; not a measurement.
{"formula": "ScRh3Si7", "space_group": "R-3c", "property": "surface energy and work function", "of": {"face": "(1 0 -1 1)", "terminations": ["RhSi, with Sc at 0.43 Å beneath it as cut", "Si, with Si at 0.15 Å, RhSi at 0.63 Å and Si at 1.11 Å beneath it as cut"]}, "method": {"name": "r²SCAN on a slab", "program": "dft", "known_error": "In our r²SCAN tests, work functions were 0.2 eV too low on average and up to 0.7 (37 faces of 16 crystals), and five elements' mean surface energies within 21% of measurement; compounds' are untested."}, "notes": ["The surface stress is rough: in our test on one face of a metal, it went from 0.8 to 1.9 N/m with the mesh and the thickness.", "The cut breaks 15.4 Rh–Si (2.42 to 2.48 Å), 11.6 Sc–Si (3.06 to 3.16 Å), 5.8 Sc–Rh (3.03 Å) and 3.9 Si–Si (2.56 Å) bonds per nm², for the two new faces together.", "The slab's two sides differ, so its energy and stress are their means, and any pair of numbers is in the order of the terminations.", "The slab is bare and stoichiometric. A learned potential (PET-OMat) chose its cut and starting positions, from which r²SCAN relaxed it, with its middle held. A reconstruction may have been missed, and no other thickness was tried."], "structure": {"cell": {"a": 7.528, "c": 19.627}, "sites": [["Sc", "6b", 0, 0, 0], ["Rh", "18e", 0.3227, 0, 0.25], ["Si", "6a", 0, 0, 0.25], ["Si", "36f", 0.0115, 0.2016, 0.1366]], "relaxed_in": "r²SCAN", "starting_structure": "a measured one from the Crystallography Open Database", "slab": {"atoms": 44, "thickness_A": 12.4, "surface_cell": {"a": 7.53, "b": 7.85, "gamma": 118.6}}}, "values": {"mean_surface_energy_J_per_m2": 1.64, "work_function_eV": [4.34, 4.59], "mean_tensile_surface_stress_averaged_over_directions_N_per_m": 1.4, "outer_atoms_move_out_from_slab_middle_A": [{"Rh": -0.13, "Si": -0.02}, {"Si": -0.28}]}, "ground_state": {"method": "r²SCAN", "program": "dft", "energy_above_hull_meV_per_atom": 2, "magnetic_order": "none"}, "notes_on_the_results": {"notes": ["Another cut of this face gives 1.61 J/m², as the mean of its two sides.", "Another cut of this face gives 1.69 J/m²."]}, "run_times": {"this_property": ["The learned potential PET-OMat, first guess at the structure, which DFT may not use (22 atoms): 9 s on 4 vCPUs (AMD EPYC).", "The learned potential PET-OMat, screening and relaxations of candidate slabs, 3 runs (at most 112 atoms): from 91 s (1 face) to 8.0 min (14 faces) on 16 vCPUs, summing to 11 min.", "r²SCAN relaxation in a fixed cell, 7 runs (cell with vacuum): from 34 s (44 atoms, 25 k-points, 5 steps) to 4.0 min (88 atoms, 15 k-points, 7 steps) on 16 vCPUs (AMD EPYC), summing to 15 min.", "r²SCAN single point, 12 runs: from 38 s (44 atoms, 64 k-points, cell with vacuum) to 5.2 min (88 atoms, 35 k-points, cell with vacuum) on 16 vCPUs (AMD EPYC), summing to 28 min.", "Together these used 14 vCPU-hours.", "These runs were for 7 cuts of its faces together."]}}